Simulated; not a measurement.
{"formula": "MgFeSiO4", "space_group": "Pnma", "property": "magnetic ground state among collinear orders", "method": {"name": "r²SCAN+U (U = 2.5 eV on Fe)", "program": "dft", "known_error": "On oxides and halides with a U in our tests, it told rightly whether a magnet has a net moment or is an antiferromagnet in 158 of 184, missed measured ordered moments by 0.3 μB on average, and gave an order to 10 of 11 that really have none. Its competing phases and elements may have used any of our builds. Put on one zero, their energies agreed within 0.13 meV per atom in nine of ten, but about one magnetic run in fifty ended in another state."}, "notes": ["The moments are spins alone, and a site's is that within a sphere whose radius is about 0.4 of its atom's shortest bond.", "In our tests on oxides, the gap in r²SCAN with a U missed measured ones by 0.5 eV on average, and was about as often too wide as too narrow."], "caution": "Some of these results are doubtful; see the notes after them.", "values": {"magnetic_order": "antiferromagnetic", "kind_of_order_is_decided_in_this_method": true, "net_moment_μB_per_formula_unit": 0.0, "site_moments_μB": {"Fe": [3.49, -3.49]}, "list_of_orders": [{"order": "the ground state's order (spins opposed in all of the Fe–Fe pairs at 3.00 Å, none at 4.83 Å and half at 5.69 Å)", "energy_meV_per_magnetic_atom": -6.5}, {"order": "spins opposed in all of the Fe–Fe pairs at 3.00 Å, none at 4.83 Å and 3/4 at 5.69 Å", "energy_meV_per_magnetic_atom": -6.4}, {"order": "spins opposed in all of the Fe–Fe pairs at 3.00 Å, none at 4.83 Å and all at 5.69 Å", "energy_meV_per_magnetic_atom": -6.2}, {"order": "spins opposed in all of the Fe–Fe pairs at 3.00 Å, all at 4.83 Å and 1/4 at 5.69 Å", "energy_meV_per_magnetic_atom": -6.0}, {"order": "parallel spins", "energy_meV_per_magnetic_atom": 0}]}, "structure": {"cell": {"a": 10.32, "b": 5.982, "c": 4.832}, "sites": [["Mg", "4c", 0.2226, 0.25, 0.4939], ["Fe", "4a", 0, 0, 0], ["Si", "4c", 0.4017, 0.25, 0.9301], ["O", "4c", 0.0498, 0.25, 0.7014], ["O", "4c", 0.4024, 0.25, 0.2672], ["O", "8d", 0.1676, 0.5342, 0.285]], "relaxed_in": "r²SCAN+U (U = 2.5 eV on Fe)", "starting_structure": "a calculated one from the Materials Project"}, "ground_state": {"method": "r²SCAN+U", "program": "dft", "energy_above_hull_meV_per_atom": 2}, "notes_on_the_results": {"notes": ["By their coarse meshes of k-points, the list's energies can be several meV off.", "Spins are opposed in all of the Fe–Fe pairs at 2.99 Å. The spins form alternating (010) layers, 3.0 Å apart.", "This is the lowest state found from 16 collinear starts. The list's distances and energies, per Fe, are from rougher runs with fewer k-points, on the structure relaxed from parallel spins. With the two compared states relaxed and with the full k-points, this state lies 6.8 meV per Fe below parallel spins. The list leaves out further states, from −3.6 up.", "The electrons with a U may settle in several states, and this is the lowest that a search found in this cell."]}}